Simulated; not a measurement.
{"formula": "Co3CrSe4", "space_group": "P-43m", "property": "Bader charges", "method": {"name": "r²SCAN, with Bader's analysis of the density", "program": "our DFT code", "known_error": "In our tests on over 100 crystals, our DFT code's and VASP's mean charges of an element differed by 0.01 e in the median, and by about 0.3 e at most, in perchlorates, where our DFT code's match a calculation with all the electrons."}, "notes": ["Sites are numbered by element in the order of the structure's list, and are given only where an element's atoms differ by 0.05 e or more.", "A range is over the atoms of one site, which the magnetic order or its distortion makes unlike.", "A Bader charge is not an oxidation state: in a salt it's usually smaller, and in an alloy it also counts how the atoms share the space.", "Our own script averages the atoms' charges, and gives any maximum of the density on a bond between two like atoms of a non-metal or metalloid to those atoms.", "The remaining notes are on the crystal's structure and ground state.", "r²SCAN's large moments can open a gap in a chalcogenide or pnictide of Fe, Co or Ni that is really a metal, as FeSe is, though a real gap may also be over twice as wide.", "r²SCAN can choose the wrong magnetic order, or give one to a crystal that really has none.", "r²SCAN puts the magnetic metals Cr, Fe and Co too low in energy beside many of their compounds, so this crystal's energy above the hull may be too high."], "caution": "The crystal's structure or ground state is in some doubt; see the notes after the results.", "structure": {"cell": {"a": 5.505}, "sites": [["Co", "3c", 0, 0.5, 0.5], ["Cr", "1b", 0.5, 0.5, 0.5], ["Se", "4e", 0.2465, 0.2465, 0.2465]], "relaxed_in": "r²SCAN", "starting_structure": "a calculated one from the Alexandria database"}, "values": {"mean_charges_e": {"Co": 0.62, "Cr": 0.98, "Se": -0.71}, "charges_of_unlike_sites_e": {"Co": {"from": 0.59, "to": 0.64}, "Se": {"from": -0.75, "to": -0.69}}, "mean_basin_volumes_Å3": {"Co": 13.7, "Cr": 11.5, "Se": 28.6}}, "ground_state": {"method": "r²SCAN", "program": "our DFT code", "energy_above_hull_meV_per_atom": 123, "magnetic_order": "antiferromagnetic"}, "notes_on_the_results": {"notes": ["The remaining notes are on the crystal's structure and ground state.", "In its magnetic order, a distortion strains the crystal by up to 2.1% and shifts atoms by up to 0.05 Å, which is averaged out in the structure that is given."]}, "run_times": {"this_property": ["Our DFT code, r²SCAN single point with Bader charges (16 atoms, 120 k-points, spin-polarised): 69 s on 16 vCPUs (AMD EPYC)."]}}